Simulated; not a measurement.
{"formula": "K2CaZr(C2O4)4·8H2O", "space_group": "I-4", "property": "Raman spectrum", "method": {"name": "harmonic modes at Γ, from force constants by displacements in r²SCAN+rVV10, and Born charges and Raman tensors by perturbation theory in r²SCAN, with Placzek's formula for a powder's areas at 532 nm and 300 K, off resonance", "program": "The DFT code, with our own scripts for the modes, their symmetries and their areas", "known_error": "In our tests on 40 insulators, half of 110 measured Raman lines were met within 1.4%, and nine in ten within 7%; the line of largest area was the one that is measured strongest in 8 of 10 crystals (whose spectra we took from memory), and no efficiency was set against a measured one."}, "notes": ["Strongest means of largest area. Widths aren't calculated, and a narrow line may stand taller.", "Only a few kinds of bond are examined in naming a mode's motion, so it may also stretch others.", "Stability away from Γ wasn't calculated.", "The remaining notes are on the crystal's structure and ground state.", "The gap in r²SCAN+rVV10 is typically 20 to 30% too narrow, by our tests."], "caution": "Some of these results are doubtful; see the notes after them.", "values": {"lines_allowed_by_symmetry": 114, "strongest_line_cm-1": 3380, "strongest_line_percent_of_area": 13, "strongest_line_efficiency_1e-9_per_cm_per_sr": 45, "total_efficiency_1e-9_per_cm_per_sr": 340, "lines": [{"frequency_cm-1": 47, "symmetry": "A", "area_percent_of_strongest": null, "kinetic_energy_and_motion": "O 75%, C 23%; shifts C₂O₄ groups"}, {"frequency_cm-1": 60, "symmetry": "E", "area_percent_of_strongest": 38, "kinetic_energy_and_motion": "O 68%, K 23%; shifts H₂O groups"}, {"frequency_cm-1": 61, "symmetry": "B", "area_percent_of_strongest": 72, "kinetic_energy_and_motion": "O 90%; turns C₂O₄ groups"}, {"frequency_cm-1": 73, "symmetry": "E", "area_percent_of_strongest": 2, "kinetic_energy_and_motion": "O 69%; shifts H₂O groups"}, {"frequency_cm-1": 74, "symmetry": "A", "area_percent_of_strongest": 4, "kinetic_energy_and_motion": "O 92%; shifts H₂O groups"}, {"frequency_cm-1": 85, "symmetry": "B", "area_percent_of_strongest": 2, "kinetic_energy_and_motion": "O 86%; shifts H₂O groups"}, {"frequency_cm-1": 87, "symmetry": "A", "area_percent_of_strongest": "<1", "kinetic_energy_and_motion": "O 91%; turns C₂O₄ groups"}, {"frequency_cm-1": 98, "symmetry": "E", "area_percent_of_strongest": 26, "kinetic_energy_and_motion": "O 71%, K 18%"}, {"frequency_cm-1": 103, "symmetry": "E", "area_percent_of_strongest": 7, "kinetic_energy_and_motion": "O 49%, K 38%"}, {"frequency_cm-1": 109, "symmetry": "A", "area_percent_of_strongest": "<1", "kinetic_energy_and_motion": "O 92%; shifts H₂O groups"}, {"frequency_cm-1": 112, "symmetry": "B", "area_percent_of_strongest": 22, "kinetic_energy_and_motion": "O 89%; shifts H₂O groups"}, {"frequency_cm-1": 118, "symmetry": "E", "area_percent_of_strongest": 14, "kinetic_energy_and_motion": "O 62%, K 17%"}, {"frequency_cm-1": 124, "symmetry": "E", "area_percent_of_strongest": 5, "kinetic_energy_and_motion": "O 50%, K 41%"}, {"frequency_cm-1": 129, "symmetry": "B", "area_percent_of_strongest": 11, "kinetic_energy_and_motion": "O 57%"}, {"frequency_cm-1": 134, "symmetry": "B", "area_percent_of_strongest": 20, "kinetic_energy_and_motion": "O 48%, K 24%"}, {"frequency_cm-1": 139, "symmetry": "A", "area_percent_of_strongest": "<1", "kinetic_energy_and_motion": "O 97%; turns C₂O₄ groups"}, {"frequency_cm-1": 143, "symmetry": "B", "area_percent_of_strongest": 4, "kinetic_energy_and_motion": "O 87%; shifts H₂O groups"}, {"frequency_cm-1": 145, "symmetry": "E", "area_percent_of_strongest": 4, "kinetic_energy_and_motion": "O 61%, K 22%"}, {"frequency_cm-1": 150, "symmetry": "B", "area_percent_of_strongest": 2, "kinetic_energy_and_motion": "O 85%; shifts H₂O groups"}, {"frequency_cm-1": 156, "symmetry": "A", "area_percent_of_strongest": "<1", "kinetic_energy_and_motion": "O 91%; shifts H₂O groups"}, {"frequency_cm-1": 156, "symmetry": "E", "area_percent_of_strongest": 2, "kinetic_energy_and_motion": "O 86%"}, {"frequency_cm-1": 159, "symmetry": "B", "area_percent_of_strongest": "<1", "kinetic_energy_and_motion": "K 60%, O 31%"}, {"frequency_cm-1": 160, "symmetry": "A", "area_percent_of_strongest": 5, "kinetic_energy_and_motion": "O 77%, C 20%; shifts C₂O₄ groups"}, {"frequency_cm-1": 171, "symmetry": "B", "area_percent_of_strongest": 3, "kinetic_energy_and_motion": "O 50%, K 39%"}, {"frequency_cm-1": 177, "symmetry": "A", "area_percent_of_strongest": 2, "kinetic_energy_and_motion": "O 91%"}, {"frequency_cm-1": 180, "symmetry": "E", "area_percent_of_strongest": 4, "kinetic_energy_and_motion": "O 82%"}, {"frequency_cm-1": 184, "symmetry": "B", "area_percent_of_strongest": 3, "kinetic_energy_and_motion": "O 58%, K 20%"}, {"frequency_cm-1": 199, "symmetry": "E", "area_percent_of_strongest": 7, "kinetic_energy_and_motion": "O 84%; shifts H₂O groups"}, {"frequency_cm-1": 201, "symmetry": "B", "area_percent_of_strongest": 2, "kinetic_energy_and_motion": "O 53%, Ca 26%"}, {"frequency_cm-1": 201, "symmetry": "A", "area_percent_of_strongest": "<1", "kinetic_energy_and_motion": "O 88%; shifts H₂O groups"}, {"frequency_cm-1": 216, "symmetry": "E", "area_percent_of_strongest": 1, "kinetic_energy_and_motion": "O 79%"}, {"frequency_cm-1": 225, "symmetry": "E", "area_percent_of_strongest": "<1", "kinetic_energy_and_motion": "O 83%; shifts H₂O groups"}, {"frequency_cm-1": 227, "symmetry": "A", "area_percent_of_strongest": "<1", "kinetic_energy_and_motion": "O 88%"}, {"frequency_cm-1": 233, "symmetry": "E", "area_percent_of_strongest": "<1", "kinetic_energy_and_motion": "O 85%; shifts H₂O groups"}, {"frequency_cm-1": 244, "symmetry": "B", "area_percent_of_strongest": 11, "kinetic_energy_and_motion": "O 90%; turns C₂O₄ groups"}, {"frequency_cm-1": 249, "symmetry": "B", "area_percent_of_strongest": 2, "kinetic_energy_and_motion": "O 38%, Ca 30%"}, {"frequency_cm-1": 261, "symmetry": "E", "area_percent_of_strongest": 3, "kinetic_energy_and_motion": "O 75%; turns C₂O₄ groups"}, {"frequency_cm-1": 263, "symmetry": "B", "area_percent_of_strongest": 1, "kinetic_energy_and_motion": "O 69%, C 19%; shifts C₂O₄ groups"}, {"frequency_cm-1": 271, "symmetry": "A", "area_percent_of_strongest": 7, "kinetic_energy_and_motion": "O 90%; turns C₂O₄ groups"}, {"frequency_cm-1": 283, "symmetry": "B", "area_percent_of_strongest": 3, "kinetic_energy_and_motion": "O 88%; shifts H₂O groups"}, {"frequency_cm-1": 283, "symmetry": "A", "area_percent_of_strongest": 2, "kinetic_energy_and_motion": "O 90%; shifts H₂O groups"}, {"frequency_cm-1": 289, "symmetry": "E", "area_percent_of_strongest": 7, "kinetic_energy_and_motion": "Ca 48%, O 45%"}, {"frequency_cm-1": 305, "symmetry": "A", "area_percent_of_strongest": 33, "kinetic_energy_and_motion": "O 70%, C 30%; shifts C₂O₄ groups"}, {"frequency_cm-1": 315, "symmetry": "E", "area_percent_of_strongest": 2, "kinetic_energy_and_motion": "Zr 56%, O 35%; stretches Zr–O"}, {"frequency_cm-1": 338, "symmetry": "B", "area_percent_of_strongest": 1, "kinetic_energy_and_motion": "O 60%, Zr 30%; turns C₂O₄ groups"}, {"frequency_cm-1": 405, "symmetry": "E", "area_percent_of_strongest": "<1", "kinetic_energy_and_motion": "O 94%; bends C₂O₄ groups"}, {"frequency_cm-1": 408, "symmetry": "B", "area_percent_of_strongest": "<1", "kinetic_energy_and_motion": "O 93%; bends C₂O₄ groups"}, {"frequency_cm-1": 426, "symmetry": "A", "area_percent_of_strongest": 3, "kinetic_energy_and_motion": "O 97%; bends C₂O₄ groups"}, {"frequency_cm-1": 451, "symmetry": "A", "area_percent_of_strongest": "<1", "kinetic_energy_and_motion": "C 59%, O 24%, H 17%; bends C₂O₄ groups"}, {"frequency_cm-1": 462, "symmetry": "E", "area_percent_of_strongest": "<1", "kinetic_energy_and_motion": "C 63%, O 30%; bends C₂O₄ groups"}, {"frequency_cm-1": 470, "symmetry": "B", "area_percent_of_strongest": "<1", "kinetic_energy_and_motion": "C 59%, O 32%; bends C₂O₄ groups"}, {"frequency_cm-1": 522, "symmetry": "A", "area_percent_of_strongest": "<1", "kinetic_energy_and_motion": "H 79%; turns H₂O groups"}, {"frequency_cm-1": 526, "symmetry": "B", "area_percent_of_strongest": 19, "kinetic_energy_and_motion": "H 65%, O 32%; turns H₂O groups"}, {"frequency_cm-1": 530, "symmetry": "E", "area_percent_of_strongest": 6, "kinetic_energy_and_motion": "H 71%, O 24%; turns H₂O groups"}, {"frequency_cm-1": 534, "symmetry": "E", "area_percent_of_strongest": 13, "kinetic_energy_and_motion": "O 60%, H 33%; bends C₂O₄ groups"}, {"frequency_cm-1": 548, "symmetry": "E", "area_percent_of_strongest": 5, "kinetic_energy_and_motion": "H 87%; turns H₂O groups"}, {"frequency_cm-1": 548, "symmetry": "B", "area_percent_of_strongest": "<1", "kinetic_energy_and_motion": "O 63%, H 31%; bends C₂O₄ groups"}, {"frequency_cm-1": 549, "symmetry": "A", "area_percent_of_strongest": 9, "kinetic_energy_and_motion": "H 81%, O 17%; turns H₂O groups"}, {"frequency_cm-1": 562, "symmetry": "A", "area_percent_of_strongest": 25, "kinetic_energy_and_motion": "O 72%, H 23%; bends C₂O₄ groups"}, {"frequency_cm-1": 582, "symmetry": "E", "area_percent_of_strongest": "<1", "kinetic_energy_and_motion": "H 93%; turns H₂O groups"}, {"frequency_cm-1": 589, "symmetry": "A", "area_percent_of_strongest": 1, "kinetic_energy_and_motion": "H 88%; turns H₂O groups"}, {"frequency_cm-1": 595, "symmetry": "B", "area_percent_of_strongest": "<1", "kinetic_energy_and_motion": "H 90%; turns H₂O groups"}, {"frequency_cm-1": 608, "symmetry": "E", "area_percent_of_strongest": 2, "kinetic_energy_and_motion": "O 81%, C 18%; bends C₂O₄ groups"}, {"frequency_cm-1": 618, "symmetry": "A", "area_percent_of_strongest": "<1", "kinetic_energy_and_motion": "O 80%, C 17%; bends C₂O₄ groups"}, {"frequency_cm-1": 622, "symmetry": "B", "area_percent_of_strongest": 2, "kinetic_energy_and_motion": "O 79%, C 19%; bends C₂O₄ groups"}, {"frequency_cm-1": 629, "symmetry": "B", "area_percent_of_strongest": "<1", "kinetic_energy_and_motion": "H 92%; turns H₂O groups"}, {"frequency_cm-1": 630, "symmetry": "A", "area_percent_of_strongest": 3, "kinetic_energy_and_motion": "H 90%; turns H₂O groups"}, {"frequency_cm-1": 633, "symmetry": "E", "area_percent_of_strongest": 1, "kinetic_energy_and_motion": "H 93%; turns H₂O groups"}, {"frequency_cm-1": 651, "symmetry": "B", "area_percent_of_strongest": 1, "kinetic_energy_and_motion": "H 92%; turns H₂O groups"}, {"frequency_cm-1": 727, "symmetry": "B", "area_percent_of_strongest": "<1", "kinetic_energy_and_motion": "H 85%; turns H₂O groups"}, {"frequency_cm-1": 776, "symmetry": "A", "area_percent_of_strongest": "<1", "kinetic_energy_and_motion": "H 90%; turns H₂O groups"}, {"frequency_cm-1": 794, "symmetry": "E", "area_percent_of_strongest": "<1", "kinetic_energy_and_motion": "O 54%, H 28%, C 18%; bends C₂O₄ groups"}, {"frequency_cm-1": 800, "symmetry": "A", "area_percent_of_strongest": "<1", "kinetic_energy_and_motion": "O 74%, C 24%; bends C₂O₄ groups"}, {"frequency_cm-1": 817, "symmetry": "B", "area_percent_of_strongest": "<1", "kinetic_energy_and_motion": "H 90%; turns H₂O groups"}, {"frequency_cm-1": 821, "symmetry": "E", "area_percent_of_strongest": "<1", "kinetic_energy_and_motion": "H 70%, O 23%; turns H₂O groups"}, {"frequency_cm-1": 821, "symmetry": "B", "area_percent_of_strongest": "<1", "kinetic_energy_and_motion": "O 64%, C 20%, H 16%; bends C₂O₄ groups"}, {"frequency_cm-1": 832, "symmetry": "E", "area_percent_of_strongest": "<1", "kinetic_energy_and_motion": "H 91%; turns H₂O groups"}, {"frequency_cm-1": 842, "symmetry": "A", "area_percent_of_strongest": "<1", "kinetic_energy_and_motion": "H 98%; turns H₂O groups"}, {"frequency_cm-1": 853, "symmetry": "B", "area_percent_of_strongest": "<1", "kinetic_energy_and_motion": "C 85%; bends C₂O₄ groups"}, {"frequency_cm-1": 854, "symmetry": "E", "area_percent_of_strongest": "<1", "kinetic_energy_and_motion": "C 85%; bends C₂O₄ groups"}, {"frequency_cm-1": 855, "symmetry": "A", "area_percent_of_strongest": "<1", "kinetic_energy_and_motion": "C 85%; bends C₂O₄ groups"}, {"frequency_cm-1": 923, "symmetry": "E", "area_percent_of_strongest": 1, "kinetic_energy_and_motion": "O 73%, C 25%; stretches C–C"}, {"frequency_cm-1": 926, "symmetry": "B", "area_percent_of_strongest": 2, "kinetic_energy_and_motion": "O 73%, C 26%; stretches C–C"}, {"frequency_cm-1": 937, "symmetry": "A", "area_percent_of_strongest": 7, "kinetic_energy_and_motion": "O 74%, C 26%; stretches C–C"}, {"frequency_cm-1": 1316, "symmetry": "A", "area_percent_of_strongest": 3, "kinetic_energy_and_motion": "O 51%, C 48%; stretches C–O"}, {"frequency_cm-1": 1317, "symmetry": "E", "area_percent_of_strongest": 2, "kinetic_energy_and_motion": "O 51%, C 49%; stretches C–O"}, {"frequency_cm-1": 1328, "symmetry": "B", "area_percent_of_strongest": 2, "kinetic_energy_and_motion": "O 52%, C 48%; stretches C–O"}, {"frequency_cm-1": 1450, "symmetry": "B", "area_percent_of_strongest": 14, "kinetic_energy_and_motion": "C 66%, O 34%; stretches C–O"}, {"frequency_cm-1": 1452, "symmetry": "E", "area_percent_of_strongest": 12, "kinetic_energy_and_motion": "C 67%, O 33%; stretches C–O"}, {"frequency_cm-1": 1469, "symmetry": "A", "area_percent_of_strongest": 45, "kinetic_energy_and_motion": "C 65%, O 35%; stretches C–O symmetrically"}, {"frequency_cm-1": 1626, "symmetry": "A", "area_percent_of_strongest": "<1", "kinetic_energy_and_motion": "H 64%, C 23%; bends H₂O groups"}, {"frequency_cm-1": 1628, "symmetry": "E", "area_percent_of_strongest": "<1", "kinetic_energy_and_motion": "H 71%, C 17%; bends H₂O groups"}, {"frequency_cm-1": 1630, "symmetry": "B", "area_percent_of_strongest": "<1", "kinetic_energy_and_motion": "H 67%, C 19%; bends H₂O groups"}, {"frequency_cm-1": 1659, "symmetry": "E", "area_percent_of_strongest": 2, "kinetic_energy_and_motion": "H 88%; bends H₂O groups"}, {"frequency_cm-1": 1660, "symmetry": "B", "area_percent_of_strongest": 2, "kinetic_energy_and_motion": "H 82%; bends H₂O groups"}, {"frequency_cm-1": 1665, "symmetry": "A", "area_percent_of_strongest": "<1", "kinetic_energy_and_motion": "H 84%; bends H₂O groups"}, {"frequency_cm-1": 1676, "symmetry": "E", "area_percent_of_strongest": "<1", "kinetic_energy_and_motion": "C 56%, O 22%, H 21%; stretches C–O antisymmetrically"}, {"frequency_cm-1": 1684, "symmetry": "B", "area_percent_of_strongest": "<1", "kinetic_energy_and_motion": "C 43%, H 36%, O 20%; stretches C–O antisymmetrically"}, {"frequency_cm-1": 1692, "symmetry": "A", "area_percent_of_strongest": "<1", "kinetic_energy_and_motion": "C 43%, H 39%, O 19%; stretches C–O antisymmetrically"}, {"frequency_cm-1": 1694, "symmetry": "E", "area_percent_of_strongest": "<1", "kinetic_energy_and_motion": "C 63%, O 30%; stretches C–O antisymmetrically"}, {"frequency_cm-1": 1703, "symmetry": "B", "area_percent_of_strongest": 4, "kinetic_energy_and_motion": "C 69%, O 29%; stretches C–O antisymmetrically"}, {"frequency_cm-1": 1767, "symmetry": "A", "area_percent_of_strongest": 36, "kinetic_energy_and_motion": "C 67%, O 33%; stretches C–O antisymmetrically"}, {"frequency_cm-1": 3379, "symmetry": "B", "area_percent_of_strongest": "<1", "kinetic_energy_and_motion": "H 95%; stretches O–H"}, {"frequency_cm-1": 3380, "symmetry": "A", "area_percent_of_strongest": 100, "kinetic_energy_and_motion": "H 95%; stretches O–H"}, {"frequency_cm-1": 3445, "symmetry": "E", "area_percent_of_strongest": 4, "kinetic_energy_and_motion": "H 95%; stretches O–H"}, {"frequency_cm-1": 3469, "symmetry": "E", "area_percent_of_strongest": 11, "kinetic_energy_and_motion": "H 95%; stretches O–H"}, {"frequency_cm-1": 3504, "symmetry": "A", "area_percent_of_strongest": 2, "kinetic_energy_and_motion": "H 95%; stretches O–H"}, {"frequency_cm-1": 3506, "symmetry": "B", "area_percent_of_strongest": 3, "kinetic_energy_and_motion": "H 95%; stretches O–H"}, {"frequency_cm-1": 3612, "symmetry": "A", "area_percent_of_strongest": 6, "kinetic_energy_and_motion": "H 94%; stretches O–H"}, {"frequency_cm-1": 3613, "symmetry": "B", "area_percent_of_strongest": 5, "kinetic_energy_and_motion": "H 94%; stretches O–H"}, {"frequency_cm-1": 3618, "symmetry": "E", "area_percent_of_strongest": 12, "kinetic_energy_and_motion": "H 94%; stretches O–H"}, {"frequency_cm-1": 3638, "symmetry": "E", "area_percent_of_strongest": 16, "kinetic_energy_and_motion": "H 94%; stretches O–H"}, {"frequency_cm-1": 3641, "symmetry": "A", "area_percent_of_strongest": 33, "kinetic_energy_and_motion": "H 94%; stretches O–H"}, {"frequency_cm-1": 3643, "symmetry": "B", "area_percent_of_strongest": 2, "kinetic_energy_and_motion": "H 94%; stretches O–H"}], "optical_modes_by_where_symmetry_allows_them": {"Raman": "36A", "Raman and infrared": "39B + 39E"}, "mean_electronic_permittivity": 2.4}, "structure": {"cell": {"a": 11.294, "c": 8.66}, "sites": [["K", "2a", 0, 0, 0], ["K", "2c", 0, 0.5, 0.25], ["Ca", "2b", 0, 0, 0.5], ["Zr", "2d", 0, 0.5, 0.75], ["H", "8g", 0.0911, 0.2459, 0.2624], ["H", "8g", 0.0917, 0.7413, 0.9906], ["H", "8g", 0.1684, 0.7499, 0.1394], ["H", "8g", 0.1678, 0.2509, 0.1123], ["C", "8g", 0.0015, 0.2782, 0.5465], ["C", "8g", 0.0072, 0.7685, 0.7122], ["O", "8g", 0.0035, 0.2062, 0.4386], ["O", "8g", 0.005, 0.687, 0.8154], ["O", "8g", 0.0066, 0.3899, 0.5367], ["O", "8g", 0.016, 0.8755, 0.7341], ["O", "8g", 0.1469, 0.2951, 0.2057], ["O", "8g", 0.1478, 0.792, 0.044]], "relaxed_in": "r²SCAN+rVV10", "starting_structure": "a measured one from the Crystallography Open Database"}, "ground_state": {"method": "r²SCAN+rVV10", "program": "dft", "energy_above_hull_meV_per_atom": 35, "magnetic_order": "none"}, "notes_on_the_results": {"notes": ["Its lines under 50 cm⁻¹ aren't counted among the strongest, in the shares or in the efficiencies. They lie close to the laser's own line, and their areas go nearly as the inverse square of an unsure frequency. As calculated, and in percent of the strongest line above 50 cm⁻¹, the area is under 1 at 47 cm⁻¹.", "The line at 61 cm⁻¹ is 72% as strong as the strongest, so the calculation's error could make them change places.", "In the vibration at 3380 cm⁻¹, with the largest move of an atom taken as 0.1 Å, the first-order changes of length include +0.02 to +0.11 Å for O–H (0.97 to 0.98 Å long).", "For the three strongest lines above 50 cm⁻¹, the sites with at least 15% of the kinetic energy are: H3 (54%) and H4 (37%) in the A line at 3380 cm⁻¹; O4 (20%), O6 (18%) and O5 (16%) in the B line at 61 cm⁻¹; C1 (40%), C2 (25%) and O3 (16%) in the A line at 1469 cm⁻¹. An element's sites are numbered in the structure's order.", "Polar modes are given at their transverse frequencies, with only the Raman area that is scattered within about 15 cm⁻¹ of those. Their longitudinal and oblique waves scatter at other frequencies, up to 3665 cm⁻¹, and are left out of the lines, the total and the shares."]}, "run_times": {"this_property": ["r²SCAN+rVV10 finite-difference Γ-point phonons with their ground state (52 atoms, 3×3×3 k-mesh): 27 min on 16 vCPUs (Intel Xeon).", "r²SCAN DFPT permittivity and Born charges with their ground state (52 atoms, 3×3×3 k-mesh, further k-points of its own for the field's response): 12 s on 16 vCPUs (AMD EPYC).", "r²SCAN DFPT Raman tensors and χ⁽²⁾ with their ground state (52 atoms, 2×2×2 k-mesh, further k-points of its own for the field's response): 78 s on 16 vCPUs (Intel Xeon).", "Together these used 7.5 vCPU-hours."]}}